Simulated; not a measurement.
{"formula": "CaMn2HfO6", "space_group": "R3", "property": "Bader charges", "method": {"name": "r²SCAN+U (U = 1.7 eV on Mn), with Bader's analysis of the density", "program": "our DFT code", "known_error": "In our tests on over 100 crystals, our DFT code's and VASP's mean charges of an element differed by 0.01 e in the median, and by about 0.3 e at most, in perchlorates, where our DFT code's match a calculation with all the electrons."}, "notes": ["Sites are numbered by element in the order of the structure's list, and are given only where an element's atoms differ by 0.05 e or more.", "A Bader charge is not an oxidation state: in a salt it's usually smaller, and in an alloy it also counts how the atoms share the space.", "Our own script averages the atoms' charges, and gives any maximum of the density on a bond between two like atoms of a non-metal or metalloid to those atoms.", "The values leave out spin–orbit coupling.", "The remaining notes are on the crystal's structure and ground state.", "In our tests on oxides, the gap in r²SCAN with a U missed measured ones by 0.5 eV on average, and was about as often too wide as too narrow.", "r²SCAN+U can choose the wrong magnetic order, or give one to a crystal that really has none."], "structure": {"cell": {"a": 5.295, "c": 14.338}, "sites": [["Ca", "3a", 0, 0, 0], ["Mn", "3a", 0, 0, 0.2149], ["Mn", "3a", 0, 0, 0.7269], ["Hf", "3a", 0, 0, 0.5172], ["O", "9b", 0.0412, 0.3639, 0.7969], ["O", "9b", 0.0815, 0.7421, 0.2845]], "relaxed_in": "r²SCAN+U (U = 1.7 eV on Mn)", "starting_structure": "a calculated one from the Alexandria database"}, "values": {"mean_charges_e": {"Ca": 1.61, "Mn": 1.78, "Hf": 2.67, "O": -1.31}, "charges_of_unlike_sites_e": {"Mn1": 1.96, "Mn2": 1.6}, "mean_basin_volumes_Å3": {"Ca": 11.5, "Mn": 8.2, "Hf": 10.4, "O": 13.0}}, "ground_state": {"method": "r²SCAN+U", "program": "our DFT code", "energy_above_hull_meV_per_atom": 72, "magnetic_order": "ferromagnetic"}, "run_times": {"this_property": ["Our DFT code, r²SCAN+U single point with Bader charges (10 atoms, 400 k-points, spin-polarised): 25 s on 16 vCPUs (AMD EPYC)."]}}